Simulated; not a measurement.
{"formula": "KTl2TmF6", "space_group": "P2_1/c", "property": "refractive index and optical absorption", "method": {"name": "r²SCAN by independent particles, moved to HSE06's gap, without excitons, local fields, phonons or spin–orbit coupling", "program": "our DFT code", "known_error": "We have no test with 4f electrons held in the core, and in our tests on 54 other crystals with direct gaps over 1.2 eV, it missed the refractive index measured below the gap by 3% on average."}, "notes": ["The 4f electrons of Tm are held in the core, so every transition from or to them is missing, and the real crystal can absorb light below these onsets.", "The onsets share the error of HSE06's gap. In our tests on ten halides of Tl or Pb, HSE06 without spin–orbit coupling missed the measured gap by 0.3 eV on average, either way.", "In our tests on five halides of Tl or Pb, HSE06's gap with the coupling was 0.4 to 1.0 eV narrower than the measured one.", "The remaining notes are on the crystal's structure and ground state.", "Tm is calculated as trivalent, with its 4f electrons held in the core, so their moment and levels are left out. Its PAW file is pslibrary's, regenerated with an added f projector that was set by agreement with VASP.", "Tm's empty 4f level may really lie below the conduction band, and narrow the gap.", "The gap in r²SCAN is usually too narrow, unless a real 4f level lies inside it.", "With spin–orbit coupling a gap in r²SCAN is usually too narrow, so it needn't be nearer the real one than the gap without.", "The ground state's values with spin–orbit coupling are our DFT code's without it, plus the changes that VASP finds in r²SCAN, since our DFT code can't add it with our PAW files that hold 4f electrons in the core."], "caution": "Some of these results are doubtful; see the notes after them.", "structure": {"cell": {"a": 6.275, "b": 6.68, "c": 11.041, "beta": 124.09}, "sites": [["K", "2a", 0, 0, 0], ["Tl", "4e", 0.2313, 0.0422, 0.7413], ["Tm", "2d", 0.5, 0, 0.5], ["F", "4e", 0.1872, 0.1686, 0.4729], ["F", "4e", 0.264, 0.7402, 0.4407], ["F", "4e", 0.3629, 0.0489, 0.2765]], "relaxed_in": "r²SCAN", "starting_structure": "a calculated one from the Alexandria database"}, "values": {"refractive_index_at_long_wavelengths": 1.65, "electronic_permittivity": 2.73, "refractive_index_at_589_nm": 1.68, "refractive_index_at_589_nm_by_polarisation": {"along b": 1.67, "at 24° from c": 1.68, "at 10° from a": 1.69}, "birefringence_at_long_wavelengths": 0.011, "birefringence_at_589_nm": 0.012, "abbe_number": 37, "onset_of_direct_absorption_at_1_per_μm_eV": 5.81, "onset_above_band_gap_eV": 0.05, "onset_of_direct_absorption_at_10_per_μm_eV": 5.93, "direct_absorption_at_589_nm_per_μm": 0, "efficiency_of_an_ideal_solar_cell_0.5_μm_thick_by_direct_absorption_percent": 0.0}, "ground_state": {"method": "r²SCAN", "program": "our DFT code", "energy_above_hull_meV_per_atom": 34, "magnetic_order_without_4f_moments": "none"}, "notes_on_the_results": {"notes": ["Every transition is moved up by 0.71 eV, which makes the least direct gap 5.78 eV, as in HSE06. The band gap in HSE06 is 5.75 eV, and without phonons nothing is absorbed between the two.", "The transition across r²SCAN's least direct gap, at Γ, is allowed: its Kane energy 2|p|²/m is 3.35 eV, as a mean over polarisations. That is summed over the 3 transitions within about 0.03 eV of the lowest.", "The polarisations' onsets lie close together: their spread, from where one reaches 1 per μm to where all do, is 0.04 eV.", "Up to 13 eV, the mean ε₂, smoothed by 0.1 eV, has peaks of 3.5 at 6.8 eV, 3.6 at 8.5 eV, 2.4 at 10.0 eV and 2.2 at 11.4 eV.", "Spin–orbit coupling, which is left out, narrows the least direct gap by an estimated 0.19 eV, and may move the onsets by as much.", "The remaining notes are on the crystal's structure and ground state.", "The ground state's band edges weren't searched for again with spin–orbit coupling, so its gap with that may be too wide."]}, "run_times": {"this_property": ["Our DFT code, HSE06 single point with band energies (20 atoms, 18 k-points, bands at 8 k-points): 2.7 min on 16 vCPUs (Intel Xeon).", "Our DFT code, r²SCAN single point with independent-particle optics (20 atoms, 54 k-points, 173 bands, k·p interpolation between the k-points): 2.7 min on 4 vCPUs (Intel Xeon).", "Our DFT code, r²SCAN single point with independent-particle optics (20 atoms, 54 k-points, 1 k-point for the optics, 55 empty bands): 62 s on 4 vCPUs (Intel Xeon).", "Together these used 58 vCPU-minutes."]}}